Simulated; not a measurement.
{"material": "amorphous SiO₂/largely crystalline HfO₂ with an oxide layer of Sm", "family": "dipole layers between amorphous silica and largely crystalline hafnia", "design": {"dopant": "Sm", "codopant": null, "share": 50}, "added_cations_1e14_per_cm2": {"Sm": 7.26}, "method": "Learned potentials made this structure. NEP89 quenched the two films, and PET-MAD relaxed them, and then, with every mass set to 25 u, melted the middle of the stack at 5000 K, held it at 3200 K for 4.5 ps, cooled it to 1400 K in 9 ps and then to 100 K, and relaxed it. r²SCAN in our DFT code at 500 eV (PAW, Γ point, dipole correction) then relaxed it for up to 12 steps, towards 0.12 eV/Å. Atoms tagged 0 stayed where the potentials put them, and those tagged 2 moved as one body. The undoped stacks' and crystalline oxides' values were calculated beforehand in our DFT code, with the same PAW files. A threshold shift is the vacuum step of a blank, which is the same stack with a layer of HfO₂, less this stack's. The learned potential is poor for open 4f shells, so it melted Y in place of Sm, and only the DFT relaxation tells the two apart. There Sm is trivalent, with its 4f electrons held in the core, so their levels are left out of the gap.", "check_against_measurements": "This method missed its check: for six elements, differences between mean shifts were 0.32 V off, where 0.25 was allowed and predicting no change gives 0.44. That supports a large change's direction, and not its size. The other quantities are unchecked. No measured shift was compared for Sm.", "limits": "There is no silicon channel, gate metal or fixed charge, and the layer was put at the interface by hand. The potentials have no explicit long-range electrostatics. PET-MAD's energies favour large dipoles more than r²SCAN's do, so it probably exaggerates differences between layers. The slab's free faces can set its gap. The melt's height is fixed by an assumed volume for each oxide, which the added thickness mostly repeats.", "note": "This is one small glass. Its step scatters from glass to glass by 0.6 to 1.2 V, depending on the layer, so only the mean of many is a prediction. A state's shares are as our DFT code divides it among the atoms, and another division would give other shares.", "caution": "Some of these results are doubtful; see the notes after them.", "zero_of_the_shifts": "The blank only adds HfO₂ to HfO₂, which should shift nothing, yet its vacuum step lies 0.26 ± 0.05 V from that of the stack with no layer, for an unknown cause. So the zero of these shifts is unsure by about that much, and those from the blank were mostly more negative than the measured ones.", "threshold_shift_of_all_cells_V": {"mean": -0.612, "standard_error": 0.08, "cells": 127, "mean_from_the_stack_with_no_layer": -0.344}, "r2SCAN": {"vacuum_step_hafnia_less_silica_eV": -0.479, "slab_gap_eV": 4.304, "highest_filled_state_shares": {"Si": 0.0, "O": 0.96, "Hf": 0.04, "Sm": 0.0}, "lowest_empty_state_shares": {"Si": 0.03, "O": 0.51, "Hf": 0.09, "Sm": 0.36}, "threshold_shift_V": -1.137, "largest_force_left_eV_per_angstrom": 0.193, "dopants": {"Sm": {"effective_coordination_number": 5.49, "oxygen_bond_angstrom": 2.317, "share_of_its_oxygens_on_Si": 0.38, "share_of_its_oxygens_on_Hf": 0.62}}, "Si_O_Si_bridges": 43, "oxygens_on_one_Si": 10, "O_O_bonds": 0}, "structure_from_the_learned_potentials": {"cell_angstrom": [10.5, 10.5, 29.0], "elements": "Si O Si O O O O O O Si O O O O Si Si O Si O Si O O O O Si O Si Si O O Si O O Si Si Si O O O Si O Si O O O Si Si Si Si O O O O O O O O O O O Si Si O O Si O O Si O O O O Hf O O O O O O O O O O O Hf Hf Hf O Hf O O O O O Hf Hf O O Hf O Hf O O O Hf O O O O Hf Hf O O Hf O O O O Hf Hf O O Hf Hf O O Hf O O Hf O O O Hf Hf O O O Hf O Hf O Hf O Sm O O O Sm Sm O O Sm O Sm Sm Sm O O O O Sm O O", "tags": "11101010110010101110000110000110000010011010110111100110111000100001110011112122211211121222111221212222121122212221211121121112211112211221222211111111111111111111", "positions_angstrom": [[3.86, 9.861, 14.539], [0.231, 0.942, 10.305], [3.787, 9.924, 11.403], [9.895, 1.526, 6.063], [5.056, 5.605, 11.134], [2.95, 8.216, 5.341], [4.028, 9.352, 12.944], [3.954, 6.67, 8.765], [7.493, 3.58, 10.146], [0.906, 0.76, 11.797], [7.539, 0.433, 5.294], [5.524, 9.154, 5.266], [1.438, 7.577, 11.745], [8.316, 4.594, 7.706], [6.783, 0.066, 11.28], [4.426, 3.384, 8.588], [3.188, 3.913, 12.254], [7.218, 4.564, 8.887], [2.465, 0.311, 11.571], [0.412, 2.685, 6.606], [1.203, 8.597, 7.252], [1.874, 0.763, 8.23], [1.94, 2.366, 6.189], [7.171, 6.045, 9.503], [6.282, 6.634, 10.724], [10.326, 4.081, 6.041], [7.068, 9.426, 5.736], [8.041, 10.284, 8.335], [0.317, 2.795, 8.234], [5.72, 8.008, 9.984], [1.639, 3.5, 11.844], [9.375, 7.399, 7.286], [2.1, 6.208, 6.835], [9.219, 7.242, 5.669], [4.06, 9.236, 5.995], [2.875, 1.327, 7.04], [1.794, 2.922, 10.287], [3.12, 4.274, 8.26], [8.546, 5.795, 5.344], [7.297, 3.073, 11.698], [7.28, 9.559, 12.43], [1.636, 7.568, 6.062], [7.268, 6.952, 11.972], [5.764, 4.244, 8.235], [10.256, 4.551, 16.405], [4.603, 4.064, 11.492], [8.265, 1.59, 6.171], [4.384, 8.198, 9.039], [0.706, 6.912, 10.495], [4.526, 3.113, 10.167], [5.192, 0.17, 11.03], [0.289, 7.352, 5.136], [3.415, 0.221, 5.996], [9.698, 6.483, 10.906], [3.444, 8.987, 10.112], [9.588, 9.929, 8.0], [7.409, 1.478, 11.604], [5.828, 3.449, 12.35], [7.685, 10.05, 9.92], [7.849, 1.303, 7.75], [10.303, 8.498, 8.049], [2.657, 5.803, 8.31], [1.502, 6.002, 9.435], [7.112, 9.356, 7.368], [8.732, 4.411, 6.162], [4.313, 8.902, 7.546], [8.168, 8.371, 5.134], [1.096, 1.848, 9.27], [1.072, 2.149, 12.627], [0.12, 8.261, 9.614], [4.19, 2.051, 7.686], [7.878, 3.098, 5.67], [5.992, 1.598, 16.271], [0.991, 8.278, 19.93], [0.912, 5.616, 20.146], [8.539, 8.444, 16.258], [0.787, 4.207, 23.865], [2.957, 0.555, 17.968], [4.289, 4.208, 23.865], [0.788, 9.456, 23.865], [9.54, 1.798, 21.856], [4.207, 2.969, 19.947], [4.399, 3.01, 16.573], [7.789, 9.455, 23.864], [3.191, 7.0, 16.225], [2.536, 7.118, 19.673], [5.944, 1.813, 19.721], [4.29, 9.456, 23.865], [4.349, 9.575, 18.592], [6.039, 9.773, 22.045], [6.037, 1.8, 21.856], [9.54, 9.773, 22.044], [7.566, 0.754, 20.253], [2.174, 3.192, 18.362], [7.652, 9.681, 17.493], [2.538, 8.306, 23.436], [4.285, 7.016, 23.803], [7.798, 6.398, 20.093], [9.54, 3.056, 23.438], [5.562, 5.769, 17.89], [4.289, 5.641, 22.335], [7.791, 4.206, 23.866], [7.791, 7.014, 23.806], [4.29, 1.766, 23.812], [9.671, 7.531, 19.756], [2.538, 4.525, 22.047], [4.304, 0.457, 20.177], [8.474, 1.051, 17.507], [9.54, 4.52, 22.043], [6.039, 3.056, 23.438], [9.54, 8.305, 23.436], [8.964, 9.228, 19.014], [0.789, 7.014, 23.809], [4.29, 0.394, 22.34], [2.533, 7.052, 21.851], [0.966, 0.698, 20.215], [0.79, 1.765, 23.811], [9.881, 3.1, 18.559], [5.913, 6.888, 19.607], [9.336, 2.703, 16.592], [2.541, 1.803, 21.857], [0.378, 1.795, 15.956], [0.65, 4.688, 18.335], [2.539, 3.058, 23.44], [10.071, 6.499, 18.101], [4.253, 5.67, 20.112], [2.604, 1.663, 19.664], [6.04, 4.523, 22.047], [6.04, 7.049, 21.853], [4.238, 4.208, 18.378], [6.15, 8.501, 18.325], [3.057, 8.211, 17.884], [7.384, 2.953, 15.742], [7.79, 0.391, 22.338], [0.788, 5.643, 22.335], [4.348, 5.739, 15.346], [6.212, 3.206, 18.372], [7.789, 1.764, 23.807], [0.79, 0.393, 22.338], [4.276, 8.236, 20.077], [7.791, 5.64, 22.336], [9.542, 7.048, 21.853], [6.039, 8.306, 23.435], [2.54, 9.777, 22.048], [2.484, 1.617, 16.104], [6.83, 10.303, 15.658], [4.353, 8.58, 15.402], [1.421, 7.18, 15.34], [9.51, 1.07, 19.503], [9.06, 8.584, 11.473], [5.808, 0.539, 18.017], [0.679, 4.705, 12.205], [7.34, 8.378, 14.392], [4.476, 0.812, 15.018], [6.224, 4.951, 15.89], [9.209, 5.522, 12.761], [9.782, 6.695, 15.961], [8.373, 3.642, 12.691], [9.512, 7.787, 13.598], [2.555, 5.702, 17.891], [0.013, 10.107, 12.468], [1.148, 8.562, 13.614], [7.784, 6.146, 14.957], [2.276, 10.155, 14.765]]}, "structure_after_r2SCAN": {"cell_angstrom": [10.5, 10.5, 29.0], "elements": "Si O Si O O O O O O Si O O O O Si Si O Si O Si O O O O Si O Si Si O O Si O O Si Si Si O O O Si O Si O O O Si Si Si Si O O O O O O O O O O O Si Si O O Si O O Si O O O O Hf O O O O O O O O O O O Hf Hf Hf O Hf O O O O O Hf Hf O O Hf O Hf O O O Hf O O O O Hf Hf O O Hf O O O O Hf Hf O O Hf Hf O O Hf O O Hf O O O Hf Hf O O O Hf O Hf O Hf O Sm O O O Sm Sm O O Sm O Sm Sm Sm O O O O Sm O O", "tags": "11101010110010101110000110000110000010011010110111100110111000100001110011112122211211121222111221212222121122212221211121121112211112211221222211111111111111111111", "positions_angstrom": [[4.122, 9.231, 14.389], [0.256, 0.886, 10.319], [3.676, 9.686, 11.388], [9.895, 1.526, 6.063], [4.975, 5.592, 11.076], [2.95, 8.216, 5.341], [4.073, 8.864, 12.755], [3.954, 6.67, 8.765], [7.543, 3.85, 10.258], [0.864, 0.659, 11.84], [7.539, 0.433, 5.294], [5.524, 9.154, 5.266], [1.388, 7.44, 11.67], [8.316, 4.594, 7.706], [6.594, -0.055, 11.167], [4.426, 3.384, 8.588], [3.192, 3.857, 12.232], [7.199, 4.652, 8.865], [2.378, 0.035, 11.798], [0.412, 2.685, 6.606], [1.203, 8.597, 7.252], [1.874, 0.763, 8.23], [1.94, 2.366, 6.189], [7.019, 6.173, 9.343], [6.16, 6.646, 10.639], [10.326, 4.081, 6.041], [7.068, 9.426, 5.736], [8.041, 10.284, 8.335], [0.317, 2.795, 8.234], [5.585, 8.066, 10.033], [1.675, 3.398, 11.787], [9.375, 7.399, 7.286], [2.1, 6.208, 6.835], [9.219, 7.242, 5.669], [4.06, 9.236, 5.995], [2.875, 1.327, 7.04], [1.886, 2.806, 10.253], [3.12, 4.274, 8.26], [8.546, 5.795, 5.344], [7.246, 2.955, 11.628], [7.135, 9.518, 12.343], [1.636, 7.568, 6.062], [7.169, 6.858, 11.873], [5.764, 4.244, 8.235], [10.597, 3.71, 16.022], [4.6, 4.056, 11.49], [8.265, 1.59, 6.171], [4.299, 8.21, 9.018], [0.651, 6.856, 10.397], [4.594, 3.098, 10.169], [4.992, 0.049, 10.983], [0.289, 7.352, 5.136], [3.415, 0.221, 5.996], [9.62, 6.422, 10.623], [3.244, 8.935, 10.008], [9.588, 9.929, 8.0], [7.064, 1.459, 11.168], [5.863, 3.516, 12.393], [7.588, 9.953, 9.855], [7.849, 1.303, 7.75], [10.303, 8.498, 8.049], [2.657, 5.803, 8.31], [1.474, 5.943, 9.376], [7.112, 9.356, 7.368], [8.732, 4.411, 6.162], [4.313, 8.902, 7.546], [8.168, 8.371, 5.134], [1.084, 1.805, 9.26], [1.134, 2.068, 12.61], [0.175, 8.278, 9.588], [4.19, 2.051, 7.686], [7.878, 3.098, 5.67], [6.353, 0.9, 16.106], [1.28, 7.342, 19.642], [1.28, 4.666, 19.785], [8.57, 7.582, 16.065], [1.108, 3.253, 23.508], [3.304, -0.241, 17.654], [4.609, 3.253, 23.508], [1.108, 8.502, 23.509], [9.86, 0.844, 21.499], [4.543, 2.088, 19.59], [4.741, 2.403, 16.154], [8.109, 8.501, 23.508], [3.301, 6.281, 15.847], [2.822, 6.212, 19.331], [6.226, 0.869, 19.402], [4.61, 8.501, 23.508], [4.605, 8.687, 18.266], [6.36, 8.819, 21.689], [6.357, 0.846, 21.499], [9.86, 8.818, 21.688], [7.847, -0.239, 19.882], [2.491, 2.334, 17.986], [7.877, 8.907, 17.297], [2.858, 7.351, 23.079], [4.606, 6.061, 23.446], [8.1, 5.527, 19.704], [9.86, 2.102, 23.081], [5.889, 4.877, 17.466], [4.61, 4.686, 21.978], [8.111, 3.252, 23.509], [8.111, 6.06, 23.449], [4.61, 0.812, 23.455], [9.944, 6.688, 19.417], [2.859, 3.571, 21.69], [4.59, -0.451, 19.859], [8.612, 0.353, 17.189], [9.86, 3.566, 21.686], [6.36, 2.101, 23.082], [9.86, 7.351, 23.08], [9.342, 8.402, 18.634], [1.109, 6.06, 23.452], [4.611, -0.561, 21.983], [2.853, 6.097, 21.495], [1.33, -0.23, 19.863], [1.11, 0.811, 23.454], [10.182, 2.318, 18.174], [6.215, 5.991, 19.215], [9.581, 1.919, 16.209], [2.861, 0.849, 21.5], [0.536, 0.87, 15.601], [0.962, 3.854, 17.94], [2.859, 2.103, 23.083], [10.358, 5.637, 17.786], [4.578, 4.76, 19.731], [2.929, 0.813, 19.34], [6.36, 3.569, 21.69], [6.36, 6.094, 21.497], [4.597, 3.369, 18.019], [6.41, 7.637, 18.02], [3.265, 7.393, 17.56], [7.678, 2.192, 15.362], [8.11, -0.564, 21.981], [1.109, 4.688, 21.979], [4.414, 5.142, 14.796], [6.494, 2.205, 17.971], [8.109, 0.81, 23.451], [1.111, -0.561, 21.982], [4.554, 7.317, 19.73], [8.111, 4.686, 21.979], [9.862, 6.094, 21.497], [6.359, 7.352, 23.078], [2.86, 8.823, 21.691], [2.739, 1.035, 15.873], [7.111, 9.624, 15.459], [4.696, 7.9, 15.125], [1.538, 6.588, 15.027], [9.846, 0.277, 19.152], [9.005, 8.564, 11.414], [6.049, -0.363, 17.739], [0.658, 4.584, 12.005], [7.2, 7.779, 14.216], [4.797, 0.158, 14.792], [6.288, 4.117, 15.141], [9.064, 5.24, 12.406], [9.916, 5.894, 15.624], [8.425, 3.157, 12.641], [9.45, 7.495, 13.389], [2.86, 4.869, 17.451], [-0.093, 10.07, 12.512], [1.072, 8.348, 13.613], [7.909, 5.484, 14.486], [2.586, 9.479, 14.826]]}, "notes_on_the_results": {"known_limit": "Where our DFT code holds a lanthanide's 4f shell in the core, it uses pslibrary's PAW files with an added f projector. That projector was set by agreement with VASP, so a repeat in VASP isn't wholly independent. "}, "run_times": ["melt and quench of 2 cells with the learned potential PET-MAD, 64 runs (164 atoms): 2,172 to 5,386 s each on 4 vCPUs (AMD EPYC, Intel Xeon).", "r²SCAN relaxation in our DFT code, 128 runs (164 atoms): 154 to 1,190 s each on 16 vCPUs (AMD EPYC, Intel Xeon).", "HSE06 single point in our DFT code, 4 runs (164 atoms): 457 to 624 s each on 16 vCPUs (AMD EPYC)."]}